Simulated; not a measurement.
{"formula": "MnAl3", "space_group": "I4/mmm", "property": "magnetic ground state among collinear orders", "method": {"name": "r²SCAN", "program": "dft", "known_error": "On metals of V to Ni other than oxides and halides in our tests, it told rightly whether a magnet has a net moment or is an antiferromagnet in 82 of 96, made strong magnets' net moments 14% too large on average, and gave moments to 13 of 22 that have no magnetic order. Its competing phases and elements may have used one too. Put on one zero, their energies agreed within 0.13 meV per atom in nine of ten, but about one magnetic run in fifty ended in another state."}, "notes": ["The moments are spins alone, and a site's is that within a sphere whose radius is about 0.4 of its atom's shortest bond.", "A label such as Al1 counts that element's sites, in the structure's order.", "r²SCAN can give a metal moments that are too large, or that the real one lacks, and can choose the wrong order."], "caution": "Some of these results are doubtful; see the notes after them.", "values": {"magnetic_order": "antiferromagnetic", "kind_of_order_is_decided_in_this_method": true, "net_moment_μB_per_formula_unit": 0.0, "site_moments_μB": {"Mn": [2.91, -2.91], "Al1": [0.08, -0.08]}, "list_of_orders": [{"order": "the ground state's order (spins opposed in none of the Mn–Mn pairs at 3.83 Å and all at 4.77 Å)", "energy_meV_per_magnetic_atom": -65}, {"order": "parallel spins (2.3 μB on Mn)", "energy_meV_per_magnetic_atom": 0}, {"order": "spins opposed in all of the Mn–Mn pairs at 3.83 Å and half at 4.77 Å", "energy_meV_per_magnetic_atom": 0.5}, {"order": "spins opposed in half of the Mn–Mn pairs at 3.83 Å and half at 4.77 Å", "energy_meV_per_magnetic_atom": 64}]}, "structure": {"cell": {"a": 3.827, "c": 7.852}, "sites": [["Mn", "2a", 0, 0, 0], ["Al", "2b", 0, 0, 0.5], ["Al", "4d", 0, 0.5, 0.25]], "relaxed_in": "r²SCAN", "starting_structure": "a calculated one from the Open Quantum Materials Database"}, "ground_state": {"method": "r²SCAN", "program": "dft", "energy_above_hull_meV_per_atom": 4}, "notes_on_the_results": {"notes": ["By their coarse meshes of k-points, the list's energies can be several meV off.", "Spins are parallel out to 3.83 Å, and opposed in all of the Mn–Mn pairs at 4.77 Å and in none at 5.41 Å. The spins form alternating (001) layers, 3.9 Å apart.", "This is the lowest state found from 14 collinear starts. The list's distances and energies, per Mn, are from rougher runs with fewer k-points, on one structure close to the final one. With the two compared states relaxed and with the full k-points, this state lies 41 meV per Mn below parallel spins."]}}